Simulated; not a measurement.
{"formula": "Tl2NiI2Cl2", "space_group": "Fmmm", "property": "magnetic ground state among collinear orders", "method": {"name": "r²SCAN+U+rVV10 (U = 2.4 eV on Ni)", "program": "dft", "known_error": "On oxides and halides with a U in our tests, it told rightly whether a magnet has a net moment or is an antiferromagnet in 158 of 184, missed measured ordered moments by 0.3 μB on average, and gave an order to 10 of 11 that really have none. Its competing phases and elements may have used any of our builds. Put on one zero, their energies agreed within 0.13 meV per atom in nine of ten, but about one magnetic run in fifty ended in another state."}, "notes": ["The moments are spins alone, and a site's is that within a sphere whose radius is about 0.4 of its atom's shortest bond.", "The values with spin–orbit coupling rest on a further run, with no atom moved and the spins started along c. All the others leave it out.", "In our tests on five chlorides and bromides, the gap in r²SCAN with a U was up to 1.5 eV too narrow.", "With spin–orbit coupling a gap in r²SCAN+U+rVV10 is usually too narrow, so it needn't be nearer the real one than the gap without."], "caution": "Some of these results are doubtful; see the notes after them.", "structure": {"cell": {"a": 8.362, "b": 9.547, "c": 11.622}, "sites": [["Tl", "8f", 0.25, 0.25, 0.25], ["Ni", "4a", 0, 0, 0], ["I", "8h", 0, 0.2853, 0], ["Cl", "8i", 0, 0, 0.1964]], "relaxed_in": "r²SCAN+U+rVV10 (U = 2.4 eV on Ni)", "starting_structure": "a calculated one from the Alexandria database"}, "values": {"magnetic_order": "antiferromagnetic", "kind_of_order_is_decided_in_this_method": true, "net_moment_μB_per_formula_unit": 0.0, "site_moments_μB": {"Ni": [1.62, -1.62], "I": [0.06, -0.06], "Cl": [0.04, -0.04]}, "with_spin_orbit": {"sizes_of_spin_moments_μB": {"Ni": 1.62}}, "without_it_on_the_same_k_points": {"sizes_of_spin_moments_μB": {"Ni": 1.62}}, "list_of_orders": [{"order": "the ground state's order (spins opposed in all of the Ni–Ni pairs at 6.35 Å and none at 7.16 Å)", "energy_meV_per_magnetic_atom": -3.4}, {"order": "spins opposed in none of the Ni–Ni pairs at 6.35 Å and all at 7.16 Å", "energy_meV_per_magnetic_atom": -2.8}, {"order": "spins opposed in all of the Ni–Ni pairs at 6.35 Å and all at 7.16 Å", "energy_meV_per_magnetic_atom": -0.6}, {"order": "parallel spins", "energy_meV_per_magnetic_atom": 0}]}, "ground_state": {"method": "r²SCAN+U+rVV10", "program": "dft", "energy_above_hull_meV_per_atom": 167}, "notes_on_the_results": {"notes": ["By their coarse meshes of k-points, the list's energies can be several meV off.", "Spins are opposed in all of the Ni–Ni pairs at 6.35 Å and in none at 7.16 Å. The spins form alternating (010) layers, 4.8 Å apart. With its spins parallel, the net moment is 2.00 μB per formula unit, which counts the spin outside the spheres too.", "This is the lowest state found from 13 collinear starts. The list's distances and energies, per Ni, are from rougher runs with fewer k-points, on one structure close to the final one. With the two compared states relaxed and with the full k-points, this state lies 3.4 meV per Ni below parallel spins.", "The electrons with a U may settle in several states, and this is the lowest that a search found in this cell."]}}